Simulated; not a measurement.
{"formula": "RbGaZrBr6", "space_group": "P-31c", "property": "effective masses", "method": {"name": "r²SCAN+rVV10 without spin–orbit coupling or phonons, as the bare bands' conductivity masses, averaged over each edge's carriers at 300 K", "program": "The DFT code and BoltzTraP2 26.3.1"}, "notes": ["A carrier's mass is the harmonic mean over directions.", "The distance to the next band is the least at one k-point, among the states within 0.1 eV of the edge.", "Coordinates of k are in the reciprocal axes of the conventional cell.", "The remaining notes are on the crystal's structure and ground state.", "The gap of a halide in r²SCAN+rVV10 is typically 25 to 35% too narrow, by our tests."], "caution": "Some of these results are doubtful; see the notes after them.", "structure": {"cell": {"a": 7.534, "c": 13.378}, "sites": [["Rb", "2b", 0, 0, 0], ["Ga", "2c", "1/3", "2/3", 0.25], ["Zr", "2d", "2/3", "1/3", 0.25], ["Br", "12i", 0.039, 0.3915, 0.6359]], "relaxed_in": "r²SCAN+rVV10", "starting_structure": "a calculated one from the Alexandria database"}, "values": {"electron_mass_mₑ": 13, "electron_masses_by_direction_mₑ": {"in the ab plane": 12, "along c": 18}, "electron_density_of_states_mass_mₑ": 21, "effective_density_of_conduction_states_at_300_K_per_cm3": 2.4e+21, "conduction_bottom_at": "near k = (0.33, −0.17, 0.11)", "distance_to_the_next_conduction_band_eV": 0.0, "hole_mass_mₑ": 11, "hole_masses_by_direction_mₑ": {"in the ab plane": 8.2, "along c": 32}, "hole_density_of_states_mass_mₑ": 18, "effective_density_of_valence_states_at_300_K_per_cm3": 1.8e+21, "valence_top_at": "near k = (0.61, −0.28, 0.11)", "distance_to_the_next_valence_band_eV": 0.0}, "ground_state": {"method": "r²SCAN+rVV10", "program": "dft", "energy_above_hull_meV_per_atom": 70, "magnetic_order": "none"}, "notes_on_the_results": {"on_the_method": {"known_error": "We have no test on bands as narrow as its electrons' and holes', whose masses depend strongly on the functional, and whose real carriers often hop as small polarons."}}, "run_times": {"this_property": ["r²SCAN+rVV10 single point with band energies, 5 runs (18 atoms, 18 k-points): from 4 s (bands at 17 k-points) to 23 s (bands at 320 k-points) on 16 vCPUs, summing to 80 s.", "r²SCAN+rVV10 single point with band energies (18 atoms, 18 k-points, bands at 2 k-points): 17 s on 4 vCPUs (Intel Xeon).", "BoltzTraP2, band interpolation and Boltzmann transport (18 atoms, 8 bands, 222 irreducible k-points): 3 s on 4 vCPUs (AMD EPYC).", "Together these used 23 vCPU-minutes."]}}